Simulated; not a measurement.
{"formula": "SrMn4Sb12", "space_group": "Im-3", "property": "altermagnetism and spin splitting", "method": {"name": "r²SCAN", "program": "dft", "known_error": "Its classing of a given order agreed with a second analysis for all 137 antiferromagnets in our tests, so it is as sure as the calculated order and structure."}, "notes": ["The values leave out spin–orbit coupling.", "The remaining notes are on the crystal's structure and ground state.", "r²SCAN can give a metal moments that are too large, or that the real one lacks, and can choose the wrong order."], "caution": "The crystal's structure or ground state is in some doubt; see the notes after the results.", "structure": {"cell": {"a": 9.632}, "sites": [["Sr", "2a", 0, 0, 0], ["Mn", "8c", 0.25, 0.25, 0.25], ["Sb", "24g", 0, 0.1504, 0.3428]], "relaxed_in": "r²SCAN", "starting_structure": "a calculated one from the Alexandria database"}, "values": {"is_altermagnet": false, "largest_spin_moment_within_a_sphere_μB": 3.66, "best_other_order_less_best_altermagnet_meV_per_magnetic_atom": -45}, "ground_state": {"method": "r²SCAN", "program": "dft", "energy_above_hull_meV_per_atom": 68, "magnetic_order": "antiferromagnetic"}, "notes_on_the_results": {"notes": ["In the calculated order, spins are opposed in 1/3 of the Mn–Mn pairs at 4.82 Å. The real crystal's pattern can be another.", "It isn't an altermagnet, since a translation takes one spin's atoms to the other's, which makes the two spins' bands the same at every k-point. Of the orders that were searched, the best altermagnet lies 45 meV per Mn higher. That compares the best order of each sort on the structure and k-points of the search's rougher runs, and so leaves out what each gains by relaxing.", "The remaining notes are on the crystal's structure and ground state.", "In its magnetic order, a distortion strains the crystal by up to 0.4% and shifts atoms by up to 0.03 Å, which is averaged out in the structure that is given."]}}